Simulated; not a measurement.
{"formula": "Lu2Sn2O7", "space_group": "Fd-3m", "property": "vacancy", "of": {"defect": "Lu vacancy", "charge": 0}, "method": {"name": "r²SCAN supercell, relaxed in a fixed cell", "program": "dft", "known_error": "In 25 pure metals the vacancy's energy was 0.3 eV from the measured one on average and up to 1.1 eV off, and five vacancies other than O's in compounds with a gap were 0.2 to 1.1 eV too low; no alloy or metallic compound was checked, and of magnetic compounds only two oxides, whose O vacancies were 0.3 and 0.9 eV too high."}, "notes": ["It is in a supercell of 88 atoms that repeats every 10.3 Å.", "In the compound the chemical potential of Lu is at most its element's, and wherever it is lower, the vacancy costs less by as much.", "Only the neutral defect was calculated, though in a crystal with a gap a charged one may cost less.", "The values leave out spin–orbit coupling.", "The remaining notes are on the crystal's structure and ground state.", "The gap in r²SCAN is typically 20 to 30% too narrow, by our tests."], "caution": "Some of these results are doubtful; see the notes after them.", "structure": {"origin_choice": 2, "cell": {"a": 10.3}, "sites": [["Lu", "16c", 0, 0, 0], ["Sn", "16d", 0.5, 0.5, 0.5], ["O", "8a", 0.125, 0.125, 0.125], ["O", "48f", 0.4098, 0.125, 0.125]], "relaxed_in": "r²SCAN", "starting_structure": "a calculated one from the Materials Project"}, "values": {"formation_energy_with_its_atom_put_in_its_element_eV": 13.69, "the_same_with_no_atom_moved_eV": 15.99, "element_as": "hcp Lu (space group P6_3/mmc, ferromagnetic in r²SCAN, unlike the real metal; the moments lower that metal by about 25 meV per Lu atom)", "change_of_net_moment_muB": 1.0}, "ground_state": {"method": "r²SCAN", "program": "dft", "energy_above_hull_meV_per_atom": 0, "magnetic_order": "none"}, "notes_on_the_results": {"notes": ["Relaxing moves the nearest atoms: 8 O by between 1.03 Å inwards and 0.36 Å outwards. That counts only the distance from the site, and the whole move is up to 1.73 Å. The distances that shorten by 0.4 Å or more, to under 3.6 Å, are 1 O–O from 2.93 to 1.35 Å, 1 O–Sn from 3.95 to 2.18 Å, 2 Lu–O from 4.60 to 3.23 Å, 1 O–Sn from 3.95 to 3.06 Å, 1 O–Sn from 3.95 to 3.28 Å, 1 O–O from 3.13 to 2.46 Å and 9 more, which may include new bonds. Further out, 2 O move by 0.6 to 1.8 Å.", "The crystal's gap in r²SCAN is 3.47 eV, and the vacancy leaves 1.0 empty states in it, about 1.2 eV above the valence band.", "Many real oxides, nitrides and halides trap a hole on one or two anions beside a cation's vacancy, and a functional without exact exchange tends to spread it. So such a vacancy's empty levels may lie much deeper in the gap, and nothing here shows that it is a shallow acceptor.", "A learned potential (PET-OMat) gave DFT its first guess. It also pushed the atoms around this vacancy to look for other minima, and the lowest that it reached in that way led DFT to the form that counts. Such a search can miss a still lower one. Three further starting structures for DFT had a new bond between two of the vacancy's anions. Those gave no clearly lower form. Also relaxed: the same site from a starting structure with bonded anions, 0.59 eV higher (its largest move is O's 1.72 Å and its shortest new contact is O–O at 1.35 Å); the same site from its first guess, 0.74 eV higher (its largest move is O's 0.25 Å); the same site from a starting structure with bonded anions, 1.27 eV higher (its largest move is O's 1.27 Å and its shortest new contact is O–O at 1.32 Å); the same site from a starting structure with bonded anions, 1.41 eV higher."]}, "run_times": {"this_property": ["The learned potential PET-OMat, relaxations of a supercell with a vacancy (87 atoms, 1 defect position): 86 s on 16 vCPUs (Intel Xeon).", "r²SCAN relaxation in a fixed cell, 11 runs (2×2×2 k-mesh): from 36 s (87 atoms, 4 steps) to 4.3 min (87 atoms, spin-polarised, 11 steps) on 16 vCPUs (AMD EPYC), summing to 21 min.", "r²SCAN single point, 12 runs (87 atoms, spin-polarised): from 43 s (2×2×2 k-mesh) to 4.4 min (3×3×3 k-mesh) on 16 vCPUs (AMD EPYC), summing to 16 min.", "r²SCAN single point, 2 runs (22 atoms): 7 s (32 k-points) and 8 s (108 k-points) on 4 vCPUs (AMD EPYC).", "Together these used 10 vCPU-hours.", "Its runs, timed or not, include those on the perfect crystal, but not any shared ones behind its element's energy."]}}